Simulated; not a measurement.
{"formula": "CaFeN3", "space_group": "Cmcm", "property": "lattice thermal conductivity", "of": {"temperature_K": 300}, "method": {"name": "harmonic phonons by finite displacements in r²SCAN", "program": "Our DFT code for the forces and phonopy 4.13 for the interpolation, with our own scripts for the force constants and sums", "known_error": "In our tests of r²SCAN, 11 of 136 crystals with a measured structure had an imaginary mode, and in 7 crystals whose lowest mode was at 20i to 73i cm⁻¹, VASP's lay within 9 cm⁻¹ of it."}, "notes": ["The electrons are smeared by 0.15 eV, which weakens any anomaly that comes from the Fermi surface.", "The k-points can move a metal's low modes far: in our tests a denser mesh raised one by half in one metal, and made a large imaginary one real in another.", "The remaining notes are on the crystal's structure and ground state.", "r²SCAN can give a metal moments that are too large, or that the real one lacks, and can choose the wrong order."], "caution": "Some of these results are doubtful; see the notes after them.", "structure": {"cell": {"a": 3.964, "b": 11.344, "c": 5.668}, "sites": [["Ca", "4c", 0, 0.3895, 0.25], ["Fe", "4c", 0, 0.0994, 0.25], ["N", "4a", 0, 0, 0], ["N", "8g", 0.1539, 0.7062, 0.25]], "relaxed_in": "r²SCAN", "starting_structure": "a calculated one from the Alexandria database"}, "values": {"conductivity_W_per_m_K": null}, "ground_state": {"method": "r²SCAN", "program": "our DFT code", "energy_above_hull_meV_per_atom": 101, "magnetic_order": "antiferromagnetic"}, "notes_on_the_results": {"notes": ["No conductivity was calculated, since the Boltzmann equation needs every phonon to be real.", "The imaginary modes weren't calculated again with more k-points, although too few can make one where the bands are steep.", "There are imaginary modes at 5 of the 6 wavevectors that were calculated. The lowest calculated mode is 165i cm⁻¹ at Γ. It has 100% of its kinetic energy on N. N moves furthest. So in r²SCAN the crystal would distort at 0 K, but that functional can invent such a mode in a magnetic metal. In our test it gave a stable ferromagnet (hcp Co) a mode of about 250i cm⁻¹ in two codes, where PBEsol has a real one at 266 cm⁻¹.", "The remaining notes are on the crystal's structure and ground state.", "The ground state's bands, in r²SCAN, touch or overlap only slightly, and that functional can close a real gap."]}, "run_times": {"this_property": ["Our DFT code, r²SCAN single point, 48 runs (spin-polarised): from 31 s (10 atoms, 512 k-points) to 84 s (20 atoms, 256 k-points) on 16 vCPUs, summing to 47 min.", "phonopy, phonon spectrum and thermal properties from given force constants (10 atoms): 2 s on 4 vCPUs (AMD EPYC).", "phonopy, phonon density of states from given force constants (10 atoms): 2 s on 4 vCPUs (AMD EPYC).", "Together these used 13 vCPU-hours."]}}